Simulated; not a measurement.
{"formula": "Y4RuIn3", "space_group": "P4/mmm", "property": "magnetic ground state among collinear orders", "method": {"name": "r²SCAN", "program": "dft", "known_error": "On metals with no moment on V to Ni or in an f shell in our tests, it told rightly whether a magnet has a net moment or is an antiferromagnet in 4 of 7, gave moments to 7 of 18 that have no magnetic order, and made weak magnets' moments several times too large. Its competing phases and elements may have used any of our builds. Put on one zero, their energies agreed within 0.13 meV per atom in nine of ten, but about one magnetic run in fifty ended in another state."}, "notes": ["The moments are spins alone, and a site's is that within a sphere whose radius is about 0.4 of its atom's shortest bond.", "A label such as Y1 counts that element's sites, in the structure's order."], "caution": "Some of these results are doubtful; see the notes after them.", "structure": {"cell": {"a": 3.54, "c": 15.78}, "sites": [["Y", "2g", 0, 0, 0.1019], ["Y", "2g", 0, 0, 0.3668], ["Ru", "1c", 0.5, 0.5, 0], ["In", "1d", 0.5, 0.5, 0.5], ["In", "2h", 0.5, 0.5, 0.2361]], "relaxed_in": "r²SCAN", "starting_structure": "a calculated one from the Alexandria database"}, "values": {"magnetic_order": "antiferromagnetic", "kind_of_order_is_decided_in_this_method": true, "net_moment_μB_per_formula_unit": 0.0, "site_moments_μB": {"Y1": [0.01, -0.01], "Y2": [0.14, -0.14], "In2": [0.01, -0.01]}, "list_of_orders": [{"order": "the ground state's order (spins opposed in none of the Y2–Y2 pairs at 3.54 Å, all at 4.20 Å and all at 11.58 Å)", "energy_meV_per_magnetic_atom": -0.5}, {"order": "spins opposed in none of the Y2–Y2 pairs at 3.54 Å, none at 4.20 Å and all at 11.58 Å", "energy_meV_per_magnetic_atom": 0.0}, {"order": "parallel spins", "energy_meV_per_magnetic_atom": 0}, {"order": "spins opposed in half of the Y2–Y2 pairs at 3.54 Å, none at 4.20 Å and all at 11.58 Å", "energy_meV_per_magnetic_atom": 2.1}]}, "ground_state": {"method": "r²SCAN", "program": "dft", "energy_above_hull_meV_per_atom": 15}, "notes_on_the_results": {"notes": ["By their coarse meshes of k-points, the list's energies can be several meV off.", "Spins are parallel out to 3.54 Å, and opposed in all of the Y2–Y2 pairs at 4.20 Å and in none at 5.01 Å. Each spin is spread over several atoms or lies between them. The spin density's absolute value adds up to 0.62 μB per formula unit, and the moments within atomic spheres, without their signs, to 0.31. The state that counts as parallel spins has a net moment of 0.40 μB per formula unit, though part of that state's own spin density is opposed, so that its absolute value adds up to 0.54. DFT often gives a metal weak moments that the real one lacks, so this one's may not be real.", "This is the lowest state found from eight collinear starts. The list's distances and energies, per magnetic atom, are from rougher runs with fewer k-points, on the structure relaxed from parallel spins. With the full k-points, and relaxed only where that promised a gain, this state lies 2.3 meV per magnetic atom below parallel spins. Relaxing this order promised next to no gain, so its structure is the one to which the parallel start relaxed. The list leaves out the starts that lost their opposed spins, or that were compared only on other k-points. On the structure relaxed from parallel spins, this order lies 2.3 meV per magnetic atom below them with the full k-points, and 2.2 below them with a finer mesh. The atoms that count as magnetic here are half of the Y."]}}